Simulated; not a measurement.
{"formula": "NdIBr2", "space_group": "C2/m", "property": "band gap", "method": {"name": "HSE06, without phonons or spin–orbit coupling, but for the values that name the coupling", "program": "our DFT code", "known_error": "In our tests on six semiconductors with 4f electrons in the core, HSE06's gap was narrower than the measured one, mostly an edge of absorption, by 0.35 eV on average and by up to 0.6."}, "notes": ["HSE06's band edges were sought on its k-mesh, at points where the ground state's bands lie at or near their edges, and where its own levels pointed to a narrower gap. So a place that symmetry doesn't fix is usually taken from those bands, and is only rough.", "Real 4f levels can lie within the gap, and absorb light below it.", "Coordinates of k are in the reciprocal axes of the conventional cell.", "The remaining notes are on the crystal's structure and ground state.", "Nd is calculated as trivalent, with its 4f electrons held in the core, so their moment and levels are left out. Its PAW file is pslibrary's, regenerated with an added f projector that was set by agreement with VASP.", "The ground state's values with spin–orbit coupling are our DFT code's without it, plus the changes that VASP finds in r²SCAN, since our DFT code can't add it with our PAW files that hold 4f electrons in the core."], "caution": "The crystal's structure or ground state is in some doubt; see the notes after the results.", "structure": {"cell": {"a": 7.344, "b": 13.394, "c": 6.919, "beta": 107.78}, "sites": [["Nd", "4g", 0, 0.1676, 0], ["I", "4i", 0.2393, 0, 0.2748], ["Br", "8j", 0.2523, 0.182, 0.7519]], "relaxed_in": "r²SCAN+rVV10", "starting_structure": "a calculated one, made by putting other elements into a structure from the Materials Project or the Crystallography Open Database and relaxing it with the learned potential PET-OMat"}, "values": {"band_gap_eV": 3.97, "gap_type": "indirect", "valence_top_at": "Γ", "conduction_bottom_at": "zone-boundary point k = (0, 1, 0)", "least_direct_gap_eV": 4.21, "least_direct_gap_at": "near k = (0.07, 1, 0.03)", "band_gap_with_spin_orbit_eV": 3.76, "least_direct_gap_with_spin_orbit_eV": 4.08}, "ground_state": {"method": "r²SCAN+rVV10", "program": "our DFT code", "energy_above_hull_meV_per_atom": 72, "band_gap_eV": 3.37, "band_gap_with_spin_orbit_eV": 3.16, "magnetic_order_without_4f_moments": "none"}, "notes_on_the_results": {"notes": ["The gap with spin–orbit coupling is HSE06's, less the 0.21 eV that the coupling takes from the gap in VASP's r²SCAN on this structure. That is only an estimate, and may be too wide, since VASP's band edges weren't searched for. The least direct gap with it is estimated in the same way. The coupling can't be added in our DFT code, since our PAW files with 4f electrons in the core are only scalar-relativistic.", "The remaining notes are on the crystal's structure and ground state.", "The ground state's band edges weren't searched for again with spin–orbit coupling, so its gap with that may be too wide."]}, "run_times": {"this_property": ["Our DFT code, HSE06 single point with band energies (8 atoms, 3×3×3 k-mesh, bands at 9 k-points): 2.0 min on 16 vCPUs (Intel Xeon)."]}}